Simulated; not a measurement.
{"material": "amorphous Ba₀.₅Ge₀.₅O₁.₀₉N₀.₂₇ on GaN", "family": "amorphous insulators on GaN and silicon carbide", "design": {"channel": "GaN", "host": "Ba", "guest": "Ge", "share": 0.5, "nitrogen": 0.2}, "what": "one periodic stack of amorphous Ba₀.₅Ge₀.₅O₁.₀₉N₀.₂₇ and GaN(0001), with two interfaces", "formula": "Ba23Ga120Ge23H18N134O57", "method": "Quenched from the melt with the learned potential PET-MAD, and partly relaxed in r²SCAN with the channel's inner planes held. The barriers use this stack's line-up, HSE06 edges for the channel, and dielectric-dependent PBE0 edges for the vibrating glass. The channel is two mirrored halves, whose backs are capped with hydrogen and face each other across a gap.", "check_against_measurements": {"summary": "Barriers for holes were compared with 18 photoemission values from three groups, mostly of simple oxides on GaN. A change of insulator within one group's values was 0.63 eV off, against 1.03 eV for predicting no change, but among the metal oxides alone it was hardly better than predicting no change. Barriers for electrons failed the same check (1.6 eV off, no better than no change), and oxynitrides, the interface's own dipole and the other properties are unchecked.", "properties": {"barrier for holes": {"bar": "missed, with an error in a change of 0.63 eV, where 0.5 was allowed and predicting no change gives 1.03", "least_change_taken_as_resolved": "0.65 eV"}}, "failed": {"barrier for electrons": "an error in a change of 1.63 eV, against a bar of 0.50 and 1.60 for predicting no change"}}, "known_limit": "Against 12 measured cases on GaN and SiC, ten of this method's conduction edges were within about 0.8 eV, as often high as low. MgO's was about 3 eV too low, and that of an oxide of Al and Ti 1.5 eV too high. So a change in the barrier for electrons between insulators was no better than predicting none.", "caveats": ["By our own rule, a cell is partly crystallised if its cations' strongest Bragg peak is over half a perfect crystal's. Glassy ones have 0.15 to 0.4 of it, and some lie between.", "The hybrid's gaps of these glasses can miss those of real films by about 2 eV either way. Silica's is 9.9 eV against a measured 8.9 (Afanas'ev and Stesmans, 2000), and MgO's barriers on GaN are 2.3 eV for holes and 0.1 for electrons, against a measured 1.2 and 2.8 (Supardan and colleagues, 2019)."], "quench_ps": 13.8, "partly_crystallised": false, "strongest_bragg_peak_of_the_cations": 0.15, "barriers_ev": {"electrons": 1.125, "holes": 0.494}, "r2scan_gap_at_one_k_point_ev": 0.918, "largest_force_left_ev_angstrom": 0.665, "structure_from_learned_potential": {"lattice_angstrom": [[9.567, 5.524, 0.0], [-9.567, 5.524, 0.0], [0.0, 0.0, 51.084]], "sites_fractional": [["Ga", 0.0032, 0.5027, 0.5494], ["Ga", 0.1679, 0.8395, 0.5484], ["Ga", 0.0026, 0.0075, 0.549], ["Ga", 0.1711, 0.3369, 0.5491], ["Ga", 0.3313, 0.6694, 0.5482], ["Ga", 0.339, 0.1672, 0.551], ["Ga", 0.5022, 0.5019, 0.5507], ["Ga", 0.6677, 0.8361, 0.5491], ["Ga", 0.5038, 0.0001, 0.5515], ["Ga", 0.6701, 0.337, 0.5505], ["Ga", 0.8402, 0.6776, 0.5504], ["Ga", 0.834, 0.1704, 0.5491], ["N", 0.1663, 0.6712, 0.5361], ["N", 0.338, 0.0026, 0.5367], ["N", 0.1737, 0.1709, 0.5369], ["N", 0.337, 0.5031, 0.5364], ["N", 0.5007, 0.8345, 0.5364], ["N", 0.5014, 0.3375, 0.5372], ["N", 0.6691, 0.6683, 0.5375], ["N", 0.8328, 0.0016, 0.5364], ["N", 0.6688, 0.1693, 0.5364], ["N", 0.8374, 0.5075, 0.5378], ["N", 0.0017, 0.8408, 0.5358], ["N", 0.0023, 0.3361, 0.5362], ["Ga", 0.1665, 0.6672, 0.4984], ["Ga", 0.3347, 0.0009, 0.499], ["Ga", 0.1683, 0.1673, 0.4989], ["Ga", 0.3341, 0.5001, 0.4986], ["Ga", 0.5001, 0.8343, 0.4987], ["Ga", 0.4999, 0.3338, 0.4992], ["Ga", 0.6668, 0.6664, 0.4991], ["Ga", 0.8332, 0.0002, 0.4986], ["Ga", 0.6666, 0.1667, 0.4989], ["Ga", 0.8336, 0.5008, 0.4993], ["Ga", 0.9999, 0.8341, 0.4984], ["Ga", 0.0001, 0.3335, 0.4986], ["N", 0.0, 0.5, 0.4859], ["N", 0.1667, 0.8333, 0.4859], ["N", 0.0, 0.0, 0.4859], ["N", 0.1667, 0.3333, 0.4859], ["N", 0.3333, 0.6667, 0.4859], ["N", 0.3333, 0.1667, 0.4859], ["N", 0.5, 0.5, 0.4859], ["N", 0.6667, 0.8333, 0.4859], ["N", 0.5, 0.0, 0.4859], ["N", 0.6667, 0.3333, 0.4859], ["N", 0.8333, 0.6667, 0.4859], ["N", 0.8333, 0.1667, 0.4859], ["Ga", 0.0, 0.5, 0.4476], ["Ga", 0.1667, 0.8333, 0.4476], ["Ga", 0.0, 0.0, 0.4476], ["Ga", 0.1667, 0.3333, 0.4476], ["Ga", 0.3333, 0.6667, 0.4476], ["Ga", 0.3333, 0.1667, 0.4476], ["Ga", 0.5, 0.5, 0.4476], ["Ga", 0.6667, 0.8333, 0.4476], ["Ga", 0.5, 0.0, 0.4476], ["Ga", 0.6667, 0.3333, 0.4476], ["Ga", 0.8333, 0.6667, 0.4476], ["Ga", 0.8333, 0.1667, 0.4476], ["N", 0.1667, 0.6667, 0.435], ["N", 0.3333, 1.0, 0.435], ["N", 0.1667, 0.1667, 0.435], ["N", 0.3333, 0.5, 0.435], ["N", 0.5, 0.8333, 0.435], ["N", 0.5, 0.3333, 0.435], ["N", 0.6667, 0.6667, 0.435], ["N", 0.8333, 1.0, 0.435], ["N", 0.6667, 0.1667, 0.435], ["N", 0.8333, 0.5, 0.435], ["N", 0.0, 0.8333, 0.435], ["N", 1.0, 0.3333, 0.435], ["Ga", 0.1667, 0.6667, 0.3967], ["Ga", 0.3333, 1.0, 0.3967], ["Ga", 0.1667, 0.1667, 0.3967], ["Ga", 0.3333, 0.5, 0.3967], ["Ga", 0.5, 0.8333, 0.3967], ["Ga", 0.5, 0.3333, 0.3967], ["Ga", 0.6667, 0.6667, 0.3967], ["Ga", 0.8333, 1.0, 0.3967], ["Ga", 0.6667, 0.1667, 0.3967], ["Ga", 0.8333, 0.5, 0.3967], ["Ga", 0.0, 0.8333, 0.3967], ["Ga", 1.0, 0.3333, 0.3967], ["N", 0.0, 0.5, 0.3842], ["N", 0.1667, 0.8333, 0.3842], ["N", 0.0, 0.0, 0.3842], ["N", 0.1667, 0.3333, 0.3842], ["N", 0.3333, 0.6667, 0.3842], ["N", 0.3333, 0.1667, 0.3842], ["N", 0.5, 0.5, 0.3842], ["N", 0.6667, 0.8333, 0.3842], ["N", 0.5, 0.0, 0.3842], ["N", 0.6667, 0.3333, 0.3842], ["N", 0.8333, 0.6667, 0.3842], ["N", 0.8333, 0.1667, 0.3842], ["Ga", 0.0, 0.5, 0.3459], ["Ga", 0.1667, 0.8333, 0.3459], ["Ga", 0.0, 0.0, 0.3459], ["Ga", 0.1667, 0.3333, 0.3459], ["Ga", 0.3333, 0.6667, 0.3459], ["Ga", 0.3333, 0.1667, 0.3459], ["Ga", 0.5, 0.5, 0.3459], ["Ga", 0.6667, 0.8333, 0.3459], ["Ga", 0.5, 0.0, 0.3459], ["Ga", 0.6667, 0.3333, 0.3459], ["Ga", 0.8333, 0.6667, 0.3459], ["Ga", 0.8333, 0.1667, 0.3459], ["N", 0.1667, 0.6667, 0.3333], ["N", 0.3333, 1.0, 0.3333], ["N", 0.1667, 0.1667, 0.3333], ["N", 0.3333, 0.5, 0.3333], ["N", 0.5, 0.8333, 0.3333], ["N", 0.5, 0.3333, 0.3333], ["N", 0.6667, 0.6667, 0.3333], ["N", 0.8333, 1.0, 0.3333], ["N", 0.6667, 0.1667, 0.3333], ["N", 0.8333, 0.5, 0.3333], ["N", 0.0, 0.8333, 0.3333], ["N", 1.0, 0.3333, 0.3333], ["H", 0.3333, 1.0, 0.3134], ["H", 0.1667, 0.1667, 0.3134], ["H", 0.3333, 0.5, 0.3134], ["H", 0.5, 0.8333, 0.3134], ["H", 0.6667, 0.6667, 0.3134], ["H", 0.6667, 0.1667, 0.3134], ["H", 0.8333, 0.5, 0.3134], ["H", 0.0, 0.8333, 0.3134], ["H", 1.0, 0.3333, 0.3134], ["Ga", 0.9976, 0.503, 0.9958], ["Ga", 0.1688, 0.842, 0.9972], ["Ga", 0.9969, 0.0009, 0.0002], ["Ga", 0.1687, 0.3362, 0.9997], ["Ga", 0.3336, 0.6659, 0.0012], ["Ga", 0.3334, 0.1662, 0.0067], ["Ga", 0.5022, 0.5009, 0.0005], ["Ga", 0.6667, 0.8335, 0.0083], ["Ga", 0.506, 0.9988, 0.9958], ["Ga", 0.6592, 0.3254, 0.9965], ["Ga", 0.8381, 0.671, 0.0018], ["Ga", 0.8336, 0.1708, 0.996], ["N", 0.1665, 0.6715, 0.0108], ["N", 0.3398, 0.0014, 0.012], ["N", 0.1649, 0.1668, 0.0126], ["N", 0.3351, 0.4997, 0.0136], ["N", 0.4993, 0.8337, 0.0132], ["N", 0.4998, 0.3348, 0.0131], ["N", 0.6671, 0.6659, 0.0137], ["N", 0.8327, 0.0038, 0.0128], ["N", 0.6668, 0.1649, 0.0111], ["N", 0.8279, 0.4963, 0.0111], ["N", 0.0037, 0.8385, 0.0136], ["N", 0.0009, 0.3363, 0.0108], ["Ga", 0.1649, 0.6667, 0.0495], ["Ga", 0.3342, 0.9975, 0.0507], ["Ga", 0.1652, 0.1671, 0.0514], ["Ga", 0.3334, 0.4997, 0.0511], ["Ga", 0.4977, 0.834, 0.0516], ["Ga", 0.5025, 0.335, 0.0514], ["Ga", 0.6669, 0.6648, 0.0521], ["Ga", 0.8355, 0.0036, 0.0514], ["Ga", 0.6667, 0.1663, 0.0492], ["Ga", 0.8328, 0.498, 0.0496], ["Ga", 0.0015, 0.8342, 0.051], ["Ga", 0.9994, 0.3342, 0.0494], ["N", 0.0, 0.5, 0.0634], ["N", 0.1667, 0.8333, 0.0634], ["N", 0.0, 0.0, 0.0634], ["N", 0.1667, 0.3333, 0.0634], ["N", 0.3333, 0.6667, 0.0634], ["N", 0.3333, 0.1667, 0.0634], ["N", 0.5, 0.5, 0.0634], ["N", 0.6667, 0.8333, 0.0634], ["N", 0.5, 0.0, 0.0634], ["N", 0.6667, 0.3333, 0.0634], ["N", 0.8333, 0.6667, 0.0634], ["N", 0.8333, 0.1667, 0.0634], ["Ga", 0.0, 0.5, 0.1017], ["Ga", 0.1667, 0.8333, 0.1017], ["Ga", 0.0, 0.0, 0.1017], ["Ga", 0.1667, 0.3333, 0.1017], ["Ga", 0.3333, 0.6667, 0.1017], ["Ga", 0.3333, 0.1667, 0.1017], ["Ga", 0.5, 0.5, 0.1017], ["Ga", 0.6667, 0.8333, 0.1017], ["Ga", 0.5, 0.0, 0.1017], ["Ga", 0.6667, 0.3333, 0.1017], ["Ga", 0.8333, 0.6667, 0.1017], ["Ga", 0.8333, 0.1667, 0.1017], ["N", 0.1667, 0.6667, 0.1142], ["N", 0.3333, 1.0, 0.1142], ["N", 0.1667, 0.1667, 0.1142], ["N", 0.3333, 0.5, 0.1142], ["N", 0.5, 0.8333, 0.1142], ["N", 0.5, 0.3333, 0.1142], ["N", 0.6667, 0.6667, 0.1142], ["N", 0.8333, 1.0, 0.1142], ["N", 0.6667, 0.1667, 0.1142], ["N", 0.8333, 0.5, 0.1142], ["N", 0.0, 0.8333, 0.1142], ["N", 1.0, 0.3333, 0.1142], ["Ga", 0.1667, 0.6667, 0.1525], ["Ga", 0.3333, 1.0, 0.1525], ["Ga", 0.1667, 0.1667, 0.1525], ["Ga", 0.3333, 0.5, 0.1525], ["Ga", 0.5, 0.8333, 0.1525], ["Ga", 0.5, 0.3333, 0.1525], ["Ga", 0.6667, 0.6667, 0.1525], ["Ga", 0.8333, 1.0, 0.1525], ["Ga", 0.6667, 0.1667, 0.1525], ["Ga", 0.8333, 0.5, 0.1525], ["Ga", 0.0, 0.8333, 0.1525], ["Ga", 1.0, 0.3333, 0.1525], ["N", 0.0, 0.5, 0.1651], ["N", 0.1667, 0.8333, 0.1651], ["N", 0.0, 0.0, 0.1651], ["N", 0.1667, 0.3333, 0.1651], ["N", 0.3333, 0.6667, 0.1651], ["N", 0.3333, 0.1667, 0.1651], ["N", 0.5, 0.5, 0.1651], ["N", 0.6667, 0.8333, 0.1651], ["N", 0.5, 0.0, 0.1651], ["N", 0.6667, 0.3333, 0.1651], ["N", 0.8333, 0.6667, 0.1651], ["N", 0.8333, 0.1667, 0.1651], ["Ga", 0.0, 0.5, 0.2034], ["Ga", 0.1667, 0.8333, 0.2034], ["Ga", 0.0, 0.0, 0.2034], ["Ga", 0.1667, 0.3333, 0.2034], ["Ga", 0.3333, 0.6667, 0.2034], ["Ga", 0.3333, 0.1667, 0.2034], ["Ga", 0.5, 0.5, 0.2034], ["Ga", 0.6667, 0.8333, 0.2034], ["Ga", 0.5, 0.0, 0.2034], ["Ga", 0.6667, 0.3333, 0.2034], ["Ga", 0.8333, 0.6667, 0.2034], ["Ga", 0.8333, 0.1667, 0.2034], ["N", 0.1667, 0.6667, 0.2159], ["N", 0.3333, 1.0, 0.2159], ["N", 0.1667, 0.1667, 0.2159], ["N", 0.3333, 0.5, 0.2159], ["N", 0.5, 0.8333, 0.2159], ["N", 0.5, 0.3333, 0.2159], ["N", 0.6667, 0.6667, 0.2159], ["N", 0.8333, 1.0, 0.2159], ["N", 0.6667, 0.1667, 0.2159], ["N", 0.8333, 0.5, 0.2159], ["N", 0.0, 0.8333, 0.2159], ["N", 1.0, 0.3333, 0.2159], ["H", 0.3333, 1.0, 0.2359], ["H", 0.1667, 0.1667, 0.2359], ["H", 0.3333, 0.5, 0.2359], ["H", 0.5, 0.8333, 0.2359], ["H", 0.6667, 0.6667, 0.2359], ["H", 0.6667, 0.1667, 0.2359], ["H", 0.8333, 0.5, 0.2359], ["H", 0.0, 0.8333, 0.2359], ["H", 1.0, 0.3333, 0.2359], ["N", 0.322, 0.6546, 0.5854], ["Ge", 0.2014, 0.0696, 0.691], ["N", 0.207, 0.8513, 0.7436], ["O", 0.9215, 0.5056, 0.8996], ["O", 0.4909, 0.9906, 0.7188], ["O", 0.9743, 0.9959, 0.9643], ["O", 0.6186, 0.3615, 0.8125], ["O", 0.867, 0.7184, 0.5864], ["N", 0.5138, 0.005, 0.588], ["O", 0.986, 0.1971, 0.6322], ["O", 0.7325, 0.8611, 0.8222], ["N", 0.1318, 0.1105, 0.8685], ["O", 0.9919, 0.3984, 0.7748], ["Ba", 0.0123, 0.3367, 0.9279], ["Ge", 0.2701, 0.1959, 0.8452], ["Ge", 0.5768, 0.2547, 0.8403], ["O", 0.7225, 0.3063, 0.862], ["O", 0.6418, 0.8183, 0.5854], ["Ba", 0.764, 0.617, 0.8198], ["O", 0.5411, 0.6225, 0.7901], ["O", 0.5155, 0.8029, 0.882], ["Ge", 0.355, 0.5009, 0.9527], ["O", 0.0825, 0.4042, 0.7175], ["O", 0.4911, 0.9608, 0.9612], ["Ba", 0.7053, 0.0095, 0.6225], ["Ge", 0.6277, 0.8157, 0.7947], ["Ba", 0.8374, 0.5184, 0.6158], ["Ge", 0.0358, 0.2034, 0.8707], ["Ge", 0.4869, 0.6735, 0.5964], ["N", 0.2922, 0.883, 0.893], ["O", 0.9462, 0.8838, 0.7313], ["Ba", 0.7026, 0.0322, 0.8568], ["Ba", 0.3279, 0.9165, 0.8035], ["O", 0.2926, 0.3509, 0.8303], ["Ba", 0.2619, 0.651, 0.7333], ["O", 0.4839, 0.7262, 0.6302], ["O", 0.0261, 0.5089, 0.5855], ["Ge", 0.692, 0.6391, 0.6776], ["O", 0.5345, 0.5253, 0.6575], ["Ba", 0.6888, 0.9331, 0.7232], ["N", 0.1643, 0.3381, 0.5865], ["Ge", 0.6237, 0.6478, 0.7582], ["O", 0.8362, 0.1588, 0.961], ["Ba", 0.9942, 0.0601, 0.8028], ["O", 0.1053, 0.1387, 0.707], ["N", 0.9268, 0.139, 0.7493], ["Ge", 0.0529, 0.8044, 0.7239], ["Ba", 0.3449, 0.304, 0.6236], ["O", 0.5102, 0.5124, 0.9641], ["Ge", 0.0104, 0.1791, 0.599], ["O", 0.3409, 0.128, 0.7155], ["Ba", 0.0467, 0.8427, 0.8778], ["Ge", 0.4871, 0.6622, 0.6622], ["O", 0.3283, 0.5876, 0.6783], ["Ge", 0.0265, 0.7784, 0.6596], ["O", 0.5334, 0.1628, 0.6333], ["O", 0.8376, 0.6572, 0.6612], ["O", 0.5433, 0.8981, 0.7832], ["O", 0.3119, 0.728, 0.8428], ["Ba", 0.7563, 0.5133, 0.9354], ["Ge", 0.168, 0.4969, 0.6009], ["O", 0.8954, 0.1194, 0.8939], ["O", 0.3673, 0.1657, 0.587], ["Ge", 0.0354, 0.0667, 0.7394], ["Ba", 0.2078, 0.7028, 0.9346], ["O", 0.9535, 0.1936, 0.8394], ["Ba", 0.0627, 0.4253, 0.6685], ["O", 0.7461, 0.8245, 0.7681], ["O", 0.2063, 0.3462, 0.9642], ["O", 0.4991, 0.5247, 0.5881], ["O", 0.4416, 0.2527, 0.8595], ["Ba", 0.71, 0.2285, 0.7747], ["N", 0.0096, 0.0229, 0.5861], ["Ge", 0.5316, 0.1694, 0.598], ["O", 0.728, 0.5659, 0.87], ["Ba", 0.4122, 0.0927, 0.9359], ["O", 0.6064, 0.2965, 0.9625], ["O", 0.6554, 0.5133, 0.7026], ["N", 0.1681, 0.8863, 0.9614], ["O", 0.1334, 0.384, 0.8765], ["Ge", 0.9983, 0.8578, 0.9525], ["Ba", 0.2977, 0.849, 0.6211], ["Ge", 0.3658, 0.8104, 0.8733], ["O", 0.9909, 0.514, 0.9605], ["O", 0.2337, 0.3953, 0.7566], ["Ba", 0.3445, 0.396, 0.711], ["O", 0.3057, 0.1948, 0.6687], ["Ba", 0.7466, 0.9479, 0.9352], ["O", 0.0733, 0.651, 0.6527], ["Ge", 0.3673, 0.0133, 0.7376], ["O", 0.1499, 0.8519, 0.5838], ["N", 0.0662, 0.8967, 0.6332], ["Ge", 0.0174, 0.8759, 0.5997], ["Ge", 0.0519, 0.331, 0.75], ["O", 0.3525, 0.6482, 0.9659], ["O", 0.7137, 0.3302, 0.7273], ["O", 0.2413, 0.0815, 0.8188], ["Ba", 0.4161, 0.5198, 0.8746], ["O", 0.3306, 0.5105, 0.9199], ["N", 0.9552, 0.6197, 0.7202], ["Ge", 0.7784, 0.508, 0.7268], ["O", 0.9496, 0.5747, 0.8434], ["O", 0.1563, 0.0951, 0.7632], ["Ba", 0.3754, 0.3025, 0.7838], ["O", 0.855, 0.1642, 0.5847], ["Ge", 0.8364, 0.4897, 0.8702], ["Ba", 0.5565, 0.2134, 0.6847], ["O", 0.5451, 0.0934, 0.829], ["N", 0.1113, 0.8809, 0.6893], ["O", 0.4459, 0.1102, 0.7657], ["N", 0.6537, 0.7812, 0.6782], ["O", 0.6946, 0.537, 0.7566], ["N", 0.6649, 0.3347, 0.5865], ["Ba", 0.1067, 0.4658, 0.8277], ["O", 0.5206, 0.6507, 0.7335], ["O", 0.9385, 0.8252, 0.9204], ["O", 0.8446, 0.7118, 0.967]]}, "structure_after_r2scan": {"lattice_angstrom": [[9.567, 5.524, 0.0], [-9.567, 5.524, 0.0], [0.0, 0.0, 51.084]], "sites_fractional": [["Ga", 0.9967, 0.5017, 0.5474], ["Ga", 0.1659, 0.8393, 0.5485], ["Ga", 0.0003, 0.0054, 0.5492], ["Ga", 0.1703, 0.3324, 0.5475], ["Ga", 0.3326, 0.672, 0.5467], ["Ga", 0.3371, 0.1644, 0.551], ["Ga", 0.5005, 0.4998, 0.5502], ["Ga", 0.6667, 0.8347, 0.5487], ["Ga", 0.5027, 0.9993, 0.5512], ["Ga", 0.666, 0.334, 0.5504], ["Ga", 0.8376, 0.6774, 0.5502], ["Ga", 0.8318, 0.1682, 0.5487], ["N", 0.1643, 0.67, 0.5362], ["N", 0.336, 0.0006, 0.5366], ["N", 0.1718, 0.168, 0.5369], ["N", 0.3351, 0.5028, 0.5364], ["N", 0.5008, 0.8345, 0.5361], ["N", 0.4981, 0.335, 0.5372], ["N", 0.6666, 0.6667, 0.5374], ["N", 0.8319, 0.0006, 0.5364], ["N", 0.6678, 0.1687, 0.5363], ["N", 0.8328, 0.5061, 0.5376], ["N", 0.0, 0.8397, 0.5359], ["N", 0.0017, 0.3357, 0.5363], ["Ga", 0.1663, 0.6676, 0.498], ["Ga", 0.3344, 0.0007, 0.4988], ["Ga", 0.1681, 0.1664, 0.4985], ["Ga", 0.3343, 0.5002, 0.4982], ["Ga", 0.5007, 0.8349, 0.4982], ["Ga", 0.4996, 0.3334, 0.499], ["Ga", 0.6667, 0.6663, 0.4988], ["Ga", 0.8332, 0.0001, 0.4984], ["Ga", 0.6664, 0.1668, 0.4987], ["Ga", 0.8324, 0.5006, 0.4988], ["Ga", 0.9998, 0.8341, 0.4983], ["Ga", 0.9998, 0.3332, 0.4981], ["N", 0.0, 0.5, 0.4859], ["N", 0.1667, 0.8333, 0.4859], ["N", 0.0, 0.0, 0.4859], ["N", 0.1667, 0.3333, 0.4859], ["N", 0.3333, 0.6667, 0.4859], ["N", 0.3333, 0.1667, 0.4859], ["N", 0.5, 0.5, 0.4859], ["N", 0.6667, 0.8333, 0.4859], ["N", 0.5, 0.0, 0.4859], ["N", 0.6667, 0.3333, 0.4859], ["N", 0.8333, 0.6667, 0.4859], ["N", 0.8333, 0.1667, 0.4859], ["Ga", 0.0, 0.5, 0.4476], ["Ga", 0.1667, 0.8333, 0.4476], ["Ga", 0.0, 0.0, 0.4476], ["Ga", 0.1667, 0.3333, 0.4476], ["Ga", 0.3333, 0.6667, 0.4476], ["Ga", 0.3333, 0.1667, 0.4476], ["Ga", 0.5, 0.5, 0.4476], ["Ga", 0.6667, 0.8333, 0.4476], ["Ga", 0.5, 0.0, 0.4476], ["Ga", 0.6667, 0.3333, 0.4476], ["Ga", 0.8333, 0.6667, 0.4476], ["Ga", 0.8333, 0.1667, 0.4476], ["N", 0.1667, 0.6667, 0.435], ["N", 0.3333, 1.0, 0.435], ["N", 0.1667, 0.1667, 0.435], ["N", 0.3333, 0.5, 0.435], ["N", 0.5, 0.8333, 0.435], ["N", 0.5, 0.3333, 0.435], ["N", 0.6667, 0.6667, 0.435], ["N", 0.8333, 1.0, 0.435], ["N", 0.6667, 0.1667, 0.435], ["N", 0.8333, 0.5, 0.435], ["N", 0.0, 0.8333, 0.435], ["N", 1.0, 0.3333, 0.435], ["Ga", 0.1667, 0.6667, 0.3967], ["Ga", 0.3333, 1.0, 0.3967], ["Ga", 0.1667, 0.1667, 0.3967], ["Ga", 0.3333, 0.5, 0.3967], ["Ga", 0.5, 0.8333, 0.3967], ["Ga", 0.5, 0.3333, 0.3967], ["Ga", 0.6667, 0.6667, 0.3967], ["Ga", 0.8333, 1.0, 0.3967], ["Ga", 0.6667, 0.1667, 0.3967], ["Ga", 0.8333, 0.5, 0.3967], ["Ga", 0.0, 0.8333, 0.3967], ["Ga", 1.0, 0.3333, 0.3967], ["N", 0.0, 0.5, 0.3842], ["N", 0.1667, 0.8333, 0.3842], ["N", 0.0, 0.0, 0.3842], ["N", 0.1667, 0.3333, 0.3842], ["N", 0.3333, 0.6667, 0.3842], ["N", 0.3333, 0.1667, 0.3842], ["N", 0.5, 0.5, 0.3842], ["N", 0.6667, 0.8333, 0.3842], ["N", 0.5, 0.0, 0.3842], ["N", 0.6667, 0.3333, 0.3842], ["N", 0.8333, 0.6667, 0.3842], ["N", 0.8333, 0.1667, 0.3842], ["Ga", 0.0, 0.5, 0.3459], ["Ga", 0.1667, 0.8333, 0.3459], ["Ga", 0.0, 0.0, 0.3459], ["Ga", 0.1667, 0.3333, 0.3459], ["Ga", 0.3333, 0.6667, 0.3459], ["Ga", 0.3333, 0.1667, 0.3459], ["Ga", 0.5, 0.5, 0.3459], ["Ga", 0.6667, 0.8333, 0.3459], ["Ga", 0.5, 0.0, 0.3459], ["Ga", 0.6667, 0.3333, 0.3459], ["Ga", 0.8333, 0.6667, 0.3459], ["Ga", 0.8333, 0.1667, 0.3459], ["N", 0.1667, 0.6667, 0.3333], ["N", 0.3333, 1.0, 0.3333], ["N", 0.1667, 0.1667, 0.3333], ["N", 0.3333, 0.5, 0.3333], ["N", 0.5, 0.8333, 0.3333], ["N", 0.5, 0.3333, 0.3333], ["N", 0.6667, 0.6667, 0.3333], ["N", 0.8333, 1.0, 0.3333], ["N", 0.6667, 0.1667, 0.3333], ["N", 0.8333, 0.5, 0.3333], ["N", 0.0, 0.8333, 0.3333], ["N", 1.0, 0.3333, 0.3333], ["H", 0.3333, 1.0, 0.3134], ["H", 0.1667, 0.1667, 0.3134], ["H", 0.3333, 0.5, 0.3134], ["H", 0.5, 0.8333, 0.3134], ["H", 0.6667, 0.6667, 0.3134], ["H", 0.6667, 0.1667, 0.3134], ["H", 0.8333, 0.5, 0.3134], ["H", 0.0, 0.8333, 0.3134], ["H", 1.0, 0.3333, 0.3134], ["Ga", 0.9971, 0.5016, 0.9961], ["Ga", 0.1691, 0.8412, 0.9978], ["Ga", 0.9971, 0.9988, 0.9995], ["Ga", 0.1675, 0.3352, 0.0002], ["Ga", 0.335, 0.6649, 0.0013], ["Ga", 0.3338, 0.1656, 0.006], ["Ga", 0.5009, 0.4984, 0.0007], ["Ga", 0.6664, 0.8325, 0.0082], ["Ga", 0.5057, 0.9982, 0.9962], ["Ga", 0.6583, 0.3234, 0.9971], ["Ga", 0.8376, 0.6699, 0.0017], ["Ga", 0.833, 0.1693, 0.9967], ["N", 0.1673, 0.6702, 0.0109], ["N", 0.3402, 0.0011, 0.0122], ["N", 0.1646, 0.1653, 0.0123], ["N", 0.3349, 0.4984, 0.0138], ["N", 0.4994, 0.8329, 0.0135], ["N", 0.4995, 0.3338, 0.0134], ["N", 0.6666, 0.6647, 0.0135], ["N", 0.8336, 0.0024, 0.0127], ["N", 0.6667, 0.1639, 0.0115], ["N", 0.8277, 0.4955, 0.0111], ["N", 0.0033, 0.8374, 0.0136], ["N", 0.0003, 0.3356, 0.0111], ["Ga", 0.165, 0.6665, 0.0495], ["Ga", 0.3344, 0.998, 0.0507], ["Ga", 0.1652, 0.1668, 0.0511], ["Ga", 0.3333, 0.4995, 0.0512], ["Ga", 0.4977, 0.834, 0.0516], ["Ga", 0.5021, 0.3346, 0.0514], ["Ga", 0.6669, 0.6646, 0.0519], ["Ga", 0.8356, 0.0034, 0.0513], ["Ga", 0.6667, 0.1662, 0.0494], ["Ga", 0.8327, 0.4979, 0.0496], ["Ga", 0.0012, 0.8342, 0.0509], ["Ga", 0.9993, 0.3343, 0.0495], ["N", 0.0, 0.5, 0.0634], ["N", 0.1667, 0.8333, 0.0634], ["N", 0.0, 0.0, 0.0634], ["N", 0.1667, 0.3333, 0.0634], ["N", 0.3333, 0.6667, 0.0634], ["N", 0.3333, 0.1667, 0.0634], ["N", 0.5, 0.5, 0.0634], ["N", 0.6667, 0.8333, 0.0634], ["N", 0.5, 0.0, 0.0634], ["N", 0.6667, 0.3333, 0.0634], ["N", 0.8333, 0.6667, 0.0634], ["N", 0.8333, 0.1667, 0.0634], ["Ga", 0.0, 0.5, 0.1017], ["Ga", 0.1667, 0.8333, 0.1017], ["Ga", 0.0, 0.0, 0.1017], ["Ga", 0.1667, 0.3333, 0.1017], ["Ga", 0.3333, 0.6667, 0.1017], ["Ga", 0.3333, 0.1667, 0.1017], ["Ga", 0.5, 0.5, 0.1017], ["Ga", 0.6667, 0.8333, 0.1017], ["Ga", 0.5, 0.0, 0.1017], ["Ga", 0.6667, 0.3333, 0.1017], ["Ga", 0.8333, 0.6667, 0.1017], ["Ga", 0.8333, 0.1667, 0.1017], ["N", 0.1667, 0.6667, 0.1142], ["N", 0.3333, 1.0, 0.1142], ["N", 0.1667, 0.1667, 0.1142], ["N", 0.3333, 0.5, 0.1142], ["N", 0.5, 0.8333, 0.1142], ["N", 0.5, 0.3333, 0.1142], ["N", 0.6667, 0.6667, 0.1142], ["N", 0.8333, 1.0, 0.1142], ["N", 0.6667, 0.1667, 0.1142], ["N", 0.8333, 0.5, 0.1142], ["N", 0.0, 0.8333, 0.1142], ["N", 1.0, 0.3333, 0.1142], ["Ga", 0.1667, 0.6667, 0.1525], ["Ga", 0.3333, 1.0, 0.1525], ["Ga", 0.1667, 0.1667, 0.1525], ["Ga", 0.3333, 0.5, 0.1525], ["Ga", 0.5, 0.8333, 0.1525], ["Ga", 0.5, 0.3333, 0.1525], ["Ga", 0.6667, 0.6667, 0.1525], ["Ga", 0.8333, 1.0, 0.1525], ["Ga", 0.6667, 0.1667, 0.1525], ["Ga", 0.8333, 0.5, 0.1525], ["Ga", 0.0, 0.8333, 0.1525], ["Ga", 1.0, 0.3333, 0.1525], ["N", 0.0, 0.5, 0.1651], ["N", 0.1667, 0.8333, 0.1651], ["N", 0.0, 0.0, 0.1651], ["N", 0.1667, 0.3333, 0.1651], ["N", 0.3333, 0.6667, 0.1651], ["N", 0.3333, 0.1667, 0.1651], ["N", 0.5, 0.5, 0.1651], ["N", 0.6667, 0.8333, 0.1651], ["N", 0.5, 0.0, 0.1651], ["N", 0.6667, 0.3333, 0.1651], ["N", 0.8333, 0.6667, 0.1651], ["N", 0.8333, 0.1667, 0.1651], ["Ga", 0.0, 0.5, 0.2034], ["Ga", 0.1667, 0.8333, 0.2034], ["Ga", 0.0, 0.0, 0.2034], ["Ga", 0.1667, 0.3333, 0.2034], ["Ga", 0.3333, 0.6667, 0.2034], ["Ga", 0.3333, 0.1667, 0.2034], ["Ga", 0.5, 0.5, 0.2034], ["Ga", 0.6667, 0.8333, 0.2034], ["Ga", 0.5, 0.0, 0.2034], ["Ga", 0.6667, 0.3333, 0.2034], ["Ga", 0.8333, 0.6667, 0.2034], ["Ga", 0.8333, 0.1667, 0.2034], ["N", 0.1667, 0.6667, 0.2159], ["N", 0.3333, 1.0, 0.2159], ["N", 0.1667, 0.1667, 0.2159], ["N", 0.3333, 0.5, 0.2159], ["N", 0.5, 0.8333, 0.2159], ["N", 0.5, 0.3333, 0.2159], ["N", 0.6667, 0.6667, 0.2159], ["N", 0.8333, 1.0, 0.2159], ["N", 0.6667, 0.1667, 0.2159], ["N", 0.8333, 0.5, 0.2159], ["N", 0.0, 0.8333, 0.2159], ["N", 1.0, 0.3333, 0.2159], ["H", 0.3333, 1.0, 0.2359], ["H", 0.1667, 0.1667, 0.2359], ["H", 0.3333, 0.5, 0.2359], ["H", 0.5, 0.8333, 0.2359], ["H", 0.6667, 0.6667, 0.2359], ["H", 0.6667, 0.1667, 0.2359], ["H", 0.8333, 0.5, 0.2359], ["H", 0.0, 0.8333, 0.2359], ["H", 1.0, 0.3333, 0.2359], ["N", 0.3205, 0.6567, 0.5857], ["Ge", 0.194, 0.0484, 0.6913], ["N", 0.1989, 0.8241, 0.7431], ["O", 0.887, 0.4615, 0.9003], ["O", 0.4828, 0.9708, 0.7177], ["O", 0.9734, 0.9891, 0.9636], ["O", 0.5994, 0.3348, 0.8128], ["O", 0.8608, 0.7174, 0.5863], ["N", 0.5092, 0.9991, 0.5876], ["O", 0.9843, 0.2037, 0.6323], ["O", 0.7034, 0.8331, 0.8212], ["N", 0.1132, 0.0847, 0.8717], ["O", 0.9825, 0.3687, 0.7757], ["Ba", 0.003, 0.3288, 0.9277], ["Ge", 0.2389, 0.1566, 0.8456], ["Ge", 0.552, 0.2194, 0.8394], ["O", 0.6922, 0.2691, 0.8623], ["O", 0.6366, 0.8141, 0.5851], ["Ba", 0.7338, 0.5905, 0.8231], ["O", 0.5288, 0.5857, 0.7891], ["O", 0.4833, 0.7504, 0.8751], ["Ge", 0.3523, 0.4956, 0.9528], ["O", 0.0845, 0.3902, 0.7196], ["O", 0.4931, 0.9564, 0.9617], ["Ba", 0.6951, 0.0064, 0.6213], ["Ge", 0.6039, 0.7784, 0.7932], ["Ba", 0.8245, 0.5182, 0.6158], ["Ge", 0.013, 0.1734, 0.8723], ["Ge", 0.4853, 0.6677, 0.5964], ["N", 0.2967, 0.864, 0.8934], ["O", 0.9344, 0.8496, 0.7301], ["Ba", 0.677, 0.0004, 0.8581], ["Ba", 0.3047, 0.8888, 0.8023], ["O", 0.2586, 0.3078, 0.8295], ["Ba", 0.2609, 0.6245, 0.7426], ["O", 0.4793, 0.7137, 0.6299], ["O", 0.0174, 0.505, 0.5854], ["Ge", 0.6846, 0.6158, 0.6773], ["O", 0.5414, 0.5077, 0.6539], ["Ba", 0.6709, 0.9037, 0.7244], ["N", 0.1629, 0.3341, 0.587], ["Ge", 0.6166, 0.6157, 0.7574], ["O", 0.8327, 0.1542, 0.9618], ["Ba", 0.9685, 0.0337, 0.803], ["O", 0.0929, 0.1104, 0.7075], ["N", 0.9147, 0.1091, 0.7489], ["Ge", 0.0478, 0.7766, 0.7225], ["Ba", 0.3347, 0.2872, 0.625], ["O", 0.5055, 0.5022, 0.9643], ["Ge", 0.0037, 0.1745, 0.5997], ["O", 0.3312, 0.1067, 0.7162], ["Ba", 0.0519, 0.8199, 0.8764], ["Ge", 0.4777, 0.6318, 0.6604], ["O", 0.3091, 0.5365, 0.6721], ["Ge", 0.023, 0.7684, 0.6586], ["O", 0.5238, 0.1502, 0.6331], ["O", 0.8371, 0.6424, 0.6624], ["O", 0.5081, 0.845, 0.7798], ["O", 0.2597, 0.7048, 0.8411], ["Ba", 0.7487, 0.5057, 0.9359], ["Ge", 0.1653, 0.4942, 0.5904], ["O", 0.8731, 0.0954, 0.8958], ["O", 0.3591, 0.1575, 0.5872], ["Ge", 0.0203, 0.0311, 0.7394], ["Ba", 0.2119, 0.7024, 0.936], ["O", 0.9277, 0.1592, 0.8412], ["Ba", 0.0406, 0.4313, 0.6745], ["O", 0.7315, 0.794, 0.7679], ["O", 0.1997, 0.3462, 0.9646], ["O", 0.4896, 0.5169, 0.5877], ["O", 0.4137, 0.2132, 0.8582], ["Ba", 0.6986, 0.2186, 0.7748], ["N", 0.0101, 0.0235, 0.5865], ["Ge", 0.5243, 0.1623, 0.5978], ["O", 0.6867, 0.5214, 0.8728], ["Ba", 0.4163, 0.086, 0.9351], ["O", 0.6002, 0.2882, 0.9634], ["O", 0.6456, 0.4841, 0.7013], ["N", 0.1714, 0.8864, 0.9621], ["O", 0.1126, 0.3554, 0.8776], ["Ge", 0.0008, 0.8519, 0.952], ["Ba", 0.2972, 0.8574, 0.6216], ["Ge", 0.3396, 0.7732, 0.8712], ["O", 0.9902, 0.5119, 0.9608], ["O", 0.2211, 0.3593, 0.7578], ["Ba", 0.3281, 0.3707, 0.7107], ["O", 0.2992, 0.1771, 0.6695], ["Ba", 0.7419, 0.9422, 0.9369], ["O", 0.0738, 0.646, 0.6496], ["Ge", 0.3574, 0.9875, 0.737], ["O", 0.1441, 0.845, 0.5841], ["N", 0.0577, 0.8927, 0.6335], ["Ge", 0.0126, 0.872, 0.5998], ["Ge", 0.0412, 0.3, 0.7507], ["O", 0.3589, 0.6472, 0.9662], ["O", 0.7131, 0.3059, 0.7253], ["O", 0.1999, 0.0315, 0.8206], ["Ba", 0.396, 0.4761, 0.8751], ["O", 0.3289, 0.5029, 0.92], ["N", 0.9509, 0.5921, 0.7174], ["Ge", 0.7737, 0.4835, 0.7248], ["O", 0.9143, 0.543, 0.8452], ["O", 0.1343, 0.0539, 0.7644], ["Ba", 0.3537, 0.2667, 0.7847], ["O", 0.8526, 0.1635, 0.5846], ["Ge", 0.8003, 0.4515, 0.8715], ["Ba", 0.5457, 0.1912, 0.6851], ["O", 0.5275, 0.0624, 0.827], ["N", 0.1123, 0.8612, 0.6887], ["O", 0.4354, 0.0846, 0.7652], ["N", 0.6333, 0.7486, 0.6793], ["O", 0.6951, 0.5119, 0.7553], ["N", 0.6583, 0.3282, 0.5865], ["Ba", 0.0749, 0.4336, 0.8305], ["O", 0.5079, 0.6153, 0.7336], ["O", 0.9497, 0.8085, 0.9197], ["O", 0.8449, 0.7086, 0.9668]]}, "definitions": "The barrier for holes is the channel's valence edge less the insulator's, and that for electrons is the insulator's conduction edge less the channel's. By our own rule, the glass's valence edge passes over one filled level for every 20 anions, which in oxides usually puts it 0.2 to 0.7 eV under the highest, and with nitrogen can put it further. Its conduction edge passes over up to as many empty levels that are spread over fewer than ten atoms.", "run_times": ["r²SCAN and HSE06 on the channel's crystal (4 atoms): 11 s on 16 vCPUs (Intel Xeon).", "melt, quench and vibrations of the glass with PET-MAD, 6 runs (104 atoms): 1,590 to 1,900 s each on 4 vCPUs (AMD EPYC).", "r²SCAN relaxation of the glass in the DFT code, 5 runs (104 atoms): 403 to 1,474 s each on 16 vCPUs (AMD EPYC, Intel Xeon).", "levels of the glass in the DFT code, once with HSE06 and twice with dielectric-dependent PBE0, 5 runs (104 atoms): 392 to 840 s each on 16 vCPUs (AMD EPYC, Intel Xeon).", "r²SCAN relaxation of the glass in the DFT code, with no result: 1,217 s on 16 vCPUs (Intel Xeon).", "melt and quench of the insulator on the channel with PET-MAD, 10 runs (285 atoms): 791 to 2,849 s each on 16 vCPUs (AMD EPYC, Intel Xeon).", "r²SCAN relaxation of the stack in the DFT code, 10 runs (375 atoms): 544 to 3,599 s each on 16 vCPUs (AMD EPYC, Intel Xeon)."]}